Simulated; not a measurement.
{"formula": "YCuMo2O8", "space_group": "P1", "property": "elastic stiffness", "method": {"name": "r²SCAN, from the stresses under strains of about 1% with the atoms relaxed, at 0 K", "program": "dft", "known_error": "In our tests of r²SCAN on semiconductors and insulators without moments, the bulk modulus was typically 6% from the measured one (167 crystals), and the shear modulus 4%, mostly too high (57)."}, "notes": ["The constants are the independent ones, in Voigt's notation, with x along a and y in the plane of a and b.", "The first three moduli are a polycrystal's, as Hill's means of Reuss's and Voigt's bounds, and they give the sound speeds and the Debye temperature. The hydrostatic bulk modulus is a single crystal's, in the limit of zero pressure. The minimum conductivity is Cahill's estimate of what vibrations alone would carry in the same solid fully disordered, at high temperature, and isn't the crystal's.", "An elastically stable crystal can still have unstable vibrations.", "The remaining notes are on the crystal's structure and ground state.", "r²SCAN binds monovalent Cu in oxides too weakly against divalent Cu and the metal, by about 0.1 eV for each Cu atom in our test against measurement. So it makes Cu₂O unstable against CuO and Cu, though the real one is stable.", "r²SCAN puts Cu's and Ag's filled d levels too high, so such a compound's gap is typically 0.8 to 1.5 eV too narrow, and can close."], "values": {"bulk_modulus_GPa": 91.9, "shear_modulus_GPa": 44.9, "young_modulus_GPa": 116, "poisson_ratio": 0.29, "elastically_stable": true, "elastic_constants_GPa": {"C11": 162, "C12": 85.2, "C13": 52.6, "C22": 216, "C23": 81.4, "C33": 105, "C44": 57.0, "C55": 53.9, "C66": 55.7, "C14": 13.0, "C15": 19.7, "C16": -8.1, "C24": 9.3, "C25": 16.6, "C26": -28.9, "C34": 6.5, "C35": -17.3, "C36": -18.7, "C45": -13.7, "C46": 3.6, "C56": 5.7}, "density_g_per_cm3": 5.16, "hydrostatic_bulk_modulus_GPa": 81.5, "bulk_modulus_bounds_GPa": [81.5, 102], "shear_modulus_bounds_GPa": [38.9, 50.9], "universal_anisotropy_index": 1.8, "bulk_over_shear_modulus": 2.05, "young_moduli_along_x_y_z_GPa": [110, 122, 56.9], "linear_compressibilities_along_x_y_z_per_TPa": [3.48, 0.83, 7.97], "longitudinal_sound_speed_km_per_s": 5.43, "transverse_sound_speed_km_per_s": 2.95, "mean_sound_speed_km_per_s": 3.29, "debye_temperature_K": 420, "minimum_lattice_thermal_conductivity_W_per_m_K": 1.2}, "structure": {"cell": {"a": 4.969, "b": 6.018, "c": 6.021, "alpha": 110.29, "beta": 92.6, "gamma": 112.93}, "sites": [["Y", "1a", 0, 0, 0], ["Cu", "1a", 0.4679, 0.9774, 0.4688], ["Mo", "1a", 0.238, 0.4697, 0.6744], ["Mo", "1a", 0.763, 0.5289, 0.328], ["O", "1a", -0.0016, 0.2527, 0.7883], ["O", "1a", 0.0394, 0.6957, 0.6719], ["O", "1a", 0.4473, 0.29, 0.5214], ["O", "1a", 0.4948, 0.2705, 0.0695], ["O", "1a", 0.5108, 0.7287, 0.9318], ["O", "1a", 0.5558, 0.7111, 0.4777], ["O", "1a", 0.9619, 0.3027, 0.3321], ["O", "1a", 1.0157, 0.7519, 0.2206]], "relaxed_in": "r²SCAN", "starting_structure": "a calculated one from the Alexandria database"}, "ground_state": {"method": "r²SCAN", "program": "dft", "energy_above_hull_meV_per_atom": 29, "magnetic_order": "none"}, "notes_on_the_results": {"notes": ["The remaining notes are on the crystal's structure and ground state.", "Another structure of this formula, in space group Pbca, lies 26 meV per atom below the crystal."]}, "run_times": {"this_property": ["r²SCAN relaxation in a fixed cell for the elastic constants, 13 runs (12 atoms, 378 k-points): from 22 s (1 step) to 75 s (8 steps) on 16 vCPUs (AMD EPYC), summing to 12 min.", "r²SCAN single point for the elastic constants (12 atoms, 378 k-points): 21 s on 16 vCPUs (AMD EPYC).", "Together these used 3.3 vCPU-hours."]}}